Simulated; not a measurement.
{"formula": "VOTe", "space_group": "Pmmn", "property": "plasma frequency and Fermi velocity", "method": {"name": "r²SCAN+rVV10", "program": "The DFT code and BoltzTraP2 26.3.1", "known_error": "In our tests on 28 metals, its plasma frequencies missed the measured ones by 13% in the median and were mostly too high, most of all in the magnets Fe and FeSn, at 1.7 and 2.6 times the measured."}, "notes": ["BoltzTraP2 interpolated the bands from 495 irreducible k-points. The sums over the Fermi surface are at 300 K, without spin–orbit coupling. The plasma frequency is Drude's, unscreened. All electrons are taken to have one mean free path λ, which isn't calculated. Correlations that make electrons heavier are left out.", "These are the figures of the magnetic order that is given, and can change much with that order.", "The remaining notes are on the crystal's structure and ground state.", "Without a U, r²SCAN+rVV10 can turn an insulating oxide or halide with moments into a metal.", "r²SCAN+rVV10 can give a metal moments that are too large, or that the real one lacks, and can choose the wrong order."], "caution": "The crystal's structure or ground state is in some doubt; see the notes after the results.", "values": {"plasma_frequency_eV": 4.28, "rms_fermi_velocity_1e5_m_per_s": 6.33, "resistivity_times_mean_free_path_1e-16_ohm_m2": 20.5, "lowest_plasma_frequency_eV": 1.27, "highest_plasma_frequency_eV": 6.71, "resistivity_times_mean_free_path_along_best_axis_1e-16_ohm_m2": 9.98, "resistivity_times_mean_free_path_along_worst_axis_1e-16_ohm_m2": 106, "spin_polarisation_of_current_percent": -23}, "structure": {"origin_choice": 2, "cell": {"a": 3.228, "b": 3.567, "c": 9.137}, "sites": [["V", "2a", 0.25, 0.25, 0.1135], ["O", "2b", 0.25, 0.75, 0.0086], ["Te", "2a", 0.25, 0.25, 0.6878]], "relaxed_in": "r²SCAN+rVV10", "starting_structure": "a calculated one from the Alexandria database"}, "ground_state": {"method": "r²SCAN+rVV10", "program": "dft", "energy_above_hull_meV_per_atom": 167, "magnetic_order": "ferromagnetic", "kind_of_order_is_decided_in_this_method": false}, "notes_on_the_results": {"notes": ["The plasma frequency is 6.71 eV along a, 2.90 along b and 1.27 along c, with a root mean square of 4.28.", "The resistivity times λ is 9.98 × 10⁻¹⁶ Ω m² along a, 27.1 along b and 106 along c, with a harmonic mean of 20.5.", "The mean plasma frequency is 2.65 eV for the majority spin and 3.36 eV for the minority spin, which add in squares. In these sums the two spins have 0.23 and 0.08 states per eV and atom, with root-mean-square velocities of 4.55 and 9.82 × 10⁵ m/s. With one relaxation time, the current's spin polarisation is 23%, in favour of the minority spin.", "The remaining notes are on the crystal's structure and ground state.", "The crystal's relaxation began in space group P4/nmm with 6 atoms in the primitive cell, and didn't keep that symmetry.", "The magnetic order is undecided, since the lowest states are too close to rank with confidence."]}, "run_times": {"this_property": ["r²SCAN+rVV10 single point with band energies, 3 runs (6 atoms, 800 k-points, spin-polarised): from 13 s (bands at 198 k-points) to 21 s (bands at 320 k-points) on 16 vCPUs (AMD EPYC), summing to 51 s.", "BoltzTraP2, band interpolation and Boltzmann transport, 2 runs (6 atoms): 9 s (5 bands, 198 irreducible k-points) and 10 s (6 bands, 495 irreducible k-points) on 4 vCPUs (AMD EPYC).", "Together these used 15 vCPU-minutes."]}}